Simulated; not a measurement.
{"formula": "LiH", "space_group": "Fm-3m", "property": "sound speeds, the Debye temperature, and rough estimates of the thermal conductivity", "method": {"name": "Christoffel's equation for sound, starting from the crystal as relaxed in LAK", "program": "VASP 6.6.1", "run_in": "LAK", "by_quantity": ["Debye temperature, longitudinal speed of sound, transverse speed of sound: LAK, from the elastic constants"], "in_general": "The elastic constants, from strained cells in the ground state's own method, give the speeds and the Debye temperature. Cahill's model gives the conductivity of a glass, and Slack's formula a rough one for the crystal, with no scattering calculated and the anharmonicity guessed from Poisson's ratio. In our test on 51 measured crystals, with r²SCAN's elastic constants, Slack's was typically off by a factor of 2.6, either way. The ground state's own program gives the stresses. Our own scripts fit the elastic constants to them, and apply the published formulas.", "as_run": ["VASP left the PAW compensation charge out of the functional (LNOAUGXC), except in each run's rough start in PBEsol."]}, "structure": {"cell": {"a": 4.02}, "sites": [["Li", "4a", 0, 0, 0], ["H", "4b", 0.5, 0.5, 0.5]], "relaxed_in": "LAK", "starting_structure": "a measured one, of the deuterated compound, from the Crystallography Open Database"}, "values": {"longitudinal_sound_speed_of_a_polycrystal_in_km/s": 10.65, "shear_sound_speed_of_a_polycrystal_in_km/s": 7.28, "Debye_mean_of_the_sound_speeds_in_km/s": 7.88, "highest_sound_speed_in_any_direction_in_km/s": 11.38, "lowest_sound_speed_in_any_direction_in_km/s": 6.26, "acoustic_impedance_of_a_polycrystal_in_MRayl": 8.6, "Debye_temperature_from_the_elastic_constants_in_K": 1167, "least_lattice_thermal_conductivity_at_300_K_by_Cahill's_model_in_W/(m_K)": 1.88, "lattice_thermal_conductivity_at_300_K_by_Slack's_formula_in_W/(m_K)": 119.0}, "notes_on_the_results": {"notes": ["Sound, from the elastic constants by VASP's LAK: in a polycrystal 10.65 km/s lengthwise and 7.28 in shear, from a bulk modulus of 34.6 GPa, a shear modulus of 43.0 GPa and a density of 0.81 g/cm³. Its acoustic impedance is 8.6 MRayl.", "The three waves' speeds in km/s are 9.74, 8.07 and 8.07 along a. Over all directions they range from 6.26 to 11.38.", "Debye temperature: 1167 K, from a mean speed of 7.88 km/s, which is over the single crystal's directions and weights the slowest waves most.", "Cahill's model gives 1.88 W/(m K) at 300 K for the conductivity that its lattice would have as a glass, which is roughly the least that it could have.", "Slack's formula gives 120 W/(m K) at 300 K, for 2 atoms in the primitive cell and a Grüneisen parameter of 0.88, which is only guessed from Poisson's ratio, 0.06. No scattering of phonons was calculated.", "VASP left the PAW compensation charge out of the functional (LNOAUGXC), except in each run's rough start in PBEsol. The crystal was first relaxed again with that setting, which made its volume 0.2% larger. This calculation doesn't test the error that LNOAUGXC itself brings.", "Each strained cell's stress is from a further run on its relaxed atoms, which was restarted until that stress changed by under 0.004 GPa."]}, "run_times": {"this_calculation": ["VASP, LAK single point for the elastic constants, 4 runs (2 atoms): from 40 s (7×7×7 k-mesh, light settings) to 2.9 min (10×10×10 k-mesh, restarted until its stress was steady) on 4 vCPUs, summing to 6.4 min.", "The learned potential PET-OMat, finite-difference Hessian to precondition DFT's relaxation for the elastic constants, 3 runs (2 atoms): 2 to 13 s each on 4 vCPUs, summing to 18 s.", "VASP, LAK relaxation for the elastic constants (2 atoms, 7×7×7 k-mesh, 3 steps): 1.7 min on 4 vCPUs (AMD EPYC).", "VASP, LAK relaxation in a fixed cell for the elastic constants, 2 runs (2 atoms, 10×10×10 k-mesh, 1 step): 84 s to 1.7 min each on 4 vCPUs (AMD EPYC).", "Together these used 46 vCPU-minutes."]}}